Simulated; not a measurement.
{"formula": "CoMn2Se4", "space_group": "C2/m", "property": "electric field gradients and quadrupole couplings", "method": {"name": "r²SCAN", "program": "dft", "known_error": "In our tests on 74 crystals, none a known magnet or with a U, 83 quadrupole couplings lay typically 10% from the measured ones, but small ones can be far off, and in four salts with nearly degenerate d orbitals Fe's Mössbauer splittings were mostly 1.6 to 3 times too large."}, "notes": ["The gradients are for atoms at rest. Vzz is the tensor's principal value of largest size. A coupling is the size of eQVzz/h, for the isotope's tabulated quadrupole moment Q (Stone, IAEA, INDC(NDS)-0833, 2021). A site's number counts its element's sites in the structure's order.", "The gradients are those of the magnetic state, whose order, uneven filling of the orbitals or slight distortion can give a site a gradient or an asymmetry that the structure's symmetry forbids. Where it makes a site's atoms differ, the largest is given. An NQR line leaves out the hyperfine field of that order, which would split it.", "The remaining notes are on the crystal's structure and ground state.", "Without a U, r²SCAN can turn an insulating sulfide or selenide with moments into a metal, as r²SCAN did GaV₄S₈ in our tests, though most such metals had no gap in HSE06 either.", "r²SCAN can give a metal moments that are too large, or that the real one lacks, and can choose the wrong order."], "caution": "Some of these results are doubtful; see the notes after them.", "structure": {"cell": {"a": 12.697, "b": 3.735, "c": 6.389, "beta": 119.35}, "sites": [["Co", "2a", 0, 0, 0], ["Mn", "4i", 0.2605, 0, 0.279], ["Se", "4i", 0.112, 0, 0.4409], ["Se", "4i", 0.3725, 0, 0.029]], "relaxed_in": "r²SCAN", "starting_structure": "a calculated one from the Alexandria database"}, "values": {"sites": {"Co": {"Vzz_1e21_V_per_m2": -0.41, "asymmetry": 0.22, "Vzz_axis": "along b", "isotope": "59Co", "quadrupole_coupling_size_MHz": 4.2, "highest_NQR_line_MHz": 0.896}, "Mn": {"Vzz_1e21_V_per_m2": -0.7, "asymmetry": 0.1, "isotope": "55Mn", "quadrupole_coupling_size_MHz": 5.55, "highest_NQR_line_MHz": 1.66}, "Se1": {"Vzz_1e21_V_per_m2": 7.63, "asymmetry": 0.79}, "Se2": {"Vzz_1e21_V_per_m2": -8.54, "asymmetry": 0.34}}}, "ground_state": {"method": "r²SCAN", "program": "dft", "energy_above_hull_meV_per_atom": 68, "magnetic_order": "ferromagnetic"}, "notes_on_the_results": {"notes": ["At Co, a coarser mesh of k-points changes the gradient by 9%.", "By Löwdin's projections, Co's d orbitals hold 7.80 electrons, and dxy + dx²−y² − (dxz + dyz)/2 − dz² is −0.03, with z along the axis of Vzz. These counts move charge from anions to cations, so they compare only between sites with like neighbours, and to about 0.03 electron. A positive imbalance makes Vzz more positive, but uneven p orbitals, which aren't counted, often outweigh it.", "At Mn, Se1 and Se2, a coarser mesh of k-points may change the gradient by up to a quarter, or by 0.04 × 10²¹ V/m² where it is small."]}, "run_times": {"this_property": ["r²SCAN single point with electric field gradients, 2 runs (7 atoms, spin-polarised): 2.1 min (1,536 k-points) and 3.3 min (3,072 k-points) on 16 vCPUs (AMD EPYC).", "r²SCAN single point (7 atoms, 784 k-points, spin-polarised): 74 s on 16 vCPUs (AMD EPYC).", "Together these used 1.8 vCPU-hours."]}}